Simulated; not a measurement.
{"series": "Ions by the loss of C2H4 from MCp(C2H4)2, in the gas", "what_changes": "the central atom, M", "about": "These values are gathered from the members' own records, and the series may have further members that aren't given here. A pair of members is compared in the methods that have both. The methods disagree on it if two put it in opposite orders, each by more than any stated margin, and it's otherwise too close to tell if one is within that margin. Signs are counted likewise. A percentage is null where the mean size is within the margin. Agreement between methods doesn't show that they're right.", "quantities": [{"quantity": "the threshold at 0 K of dissociative ionisation, in eV", "methods_and_checks": ["A threshold is the least energy that an electron has to bring for the parts at rest, with no barrier or resonance calculated, and a negative one means that the step gives out energy. Single points in PySCF, in a triple-zeta basis with diffuse functions (quadruple zeta for CCSD(T)), on ωB97X-D3(BJ) structures, with a shared spin–orbit shift and, unless the value is vertical, zero-point energy. A member may never have been made. Each ion has the lowest form that any start reached. Other isomers weren't searched for, and may lie lower. The check that follows covers only the members that are marked as within it. On 16 measured thresholds of dissociative ionisation (of halomethanes, three hydrides and three carbonyls), ωB97M-V is off by a mean of 0.25 eV (2.1%), which passes the limit of 3% that was set beforehand, as do its trends."], "members": [{"member": "e⁻ + CoCp(C2H4)2 → CoCp(C2H4)⁺ + C2H4 + 2 e⁻", "note": "The double hybrid lies 0.79 eV outside the other functionals' range for this value. Either side may be wrong, as where one determinant describes a species badly.", "ωB97M-V": 7.14, "PBE0-D3(BJ)": 7.21, "r²SCAN-D4": 7.98, "B2GP-PLYP-D3(BJ)": 8.77}, {"member": "e⁻ + RhCp(C2H4)2 → RhCp(C2H4)⁺ + C2H4 + 2 e⁻", "ωB97M-V": 8.17, "PBE0-D3(BJ)": 8.3, "r²SCAN-D4": 8.4, "B2GP-PLYP-D3(BJ)": 8.57}, {"member": "e⁻ + IrCp(C2H4)2 → IrCp(C2H4)⁺ + C2H4 + 2 e⁻", "ωB97M-V": 8.91, "PBE0-D3(BJ)": 9.01, "r²SCAN-D4": 9.0, "B2GP-PLYP-D3(BJ)": 9.14}], "agreement": {"margin": 0.05, "all methods": {"on_each_member's_sign": {"agree": 3, "disagree": 0}, "on_each_pair's_order": {"agree": 2, "disagree": 1}}, "PBE0-D3(BJ) against ωB97M-V": {"on_each_member's_sign": {"agree": 3, "disagree": 0}, "on_each_pair's_order": {"agree": 3, "disagree": 0}, "mean_difference": 0.1, "mean_absolute_difference_as_percent_of_the_mean_size": 1.2, "mean_absolute_difference_in_changes_between_members_as_percent_of_their_mean_size": 3.4}, "r²SCAN-D4 against ωB97M-V": {"on_each_member's_sign": {"agree": 3, "disagree": 0}, "on_each_pair's_order": {"agree": 3, "disagree": 0}, "mean_difference": 0.387, "mean_absolute_difference_as_percent_of_the_mean_size": 4.8, "mean_absolute_difference_in_changes_between_members_as_percent_of_their_mean_size": 42.4}, "B2GP-PLYP-D3(BJ) against ωB97M-V": {"on_each_member's_sign": {"agree": 3, "disagree": 0}, "on_each_pair's_order": {"agree": 2, "disagree": 1}, "mean_difference": 0.753, "mean_absolute_difference_as_percent_of_the_mean_size": 9.3, "mean_absolute_difference_in_changes_between_members_as_percent_of_their_mean_size": 79.1}}}, {"quantity": "the threshold at 0 K of dissociative attachment, with the electron on what remains, in eV", "methods_and_checks": ["A threshold is the least energy that an electron has to bring for the parts at rest, with no barrier or resonance calculated, and a negative one means that the step gives out energy. Single points in PySCF, in a triple-zeta basis with diffuse functions (quadruple zeta for CCSD(T)), on ωB97X-D3(BJ) structures, with a shared spin–orbit shift and, unless the value is vertical, zero-point energy. A member may never have been made. Each ion has the lowest form that any start reached. Other isomers weren't searched for, and may lie lower. Thresholds of attachment aren't checked against measurements."], "members": [{"member": "e⁻ + CoCp(C2H4)2 → CoCp(C2H4)⁻ + C2H4", "note": "The double hybrid lies 0.76 eV outside the other functionals' range for this value. Either side may be wrong, as where one determinant describes a species badly. In the reference determinant of B2GP-PLYP-D3(BJ), CoCp(C2H4)⁻ is a mixture of spins (⟨S²⟩ is 1.26, against 0.75 for a pure doublet), which makes B2GP-PLYP-D3(BJ) less sure.", "ωB97M-V": -0.09, "PBE0-D3(BJ)": 0.02, "r²SCAN-D4": 0.33, "B2GP-PLYP-D3(BJ)": 1.09}, {"member": "e⁻ + RhCp(C2H4)2 → RhCp(C2H4)⁻ + C2H4", "ωB97M-V": 0.53, "PBE0-D3(BJ)": 0.73, "r²SCAN-D4": 0.77, "B2GP-PLYP-D3(BJ)": 0.92}, {"member": "e⁻ + IrCp(C2H4)2 → IrCp(C2H4)⁻ + C2H4", "ωB97M-V": 1.19, "PBE0-D3(BJ)": 1.36, "r²SCAN-D4": 1.28, "B2GP-PLYP-D3(BJ)": 1.4}], "agreement": {"margin": 0.05, "all methods": {"on_each_member's_sign": {"agree": 2, "disagree": 1}, "on_each_pair's_order": {"agree": 2, "disagree": 1}}, "PBE0-D3(BJ) against ωB97M-V": {"on_each_member's_sign": {"agree": 2, "disagree": 0, "too_close_to_tell": 1}, "on_each_pair's_order": {"agree": 3, "disagree": 0}, "mean_difference": 0.16, "mean_absolute_difference_as_percent_of_the_mean_size": 26.5, "mean_absolute_difference_in_changes_between_members_as_percent_of_their_mean_size": 7.0}, "r²SCAN-D4 against ωB97M-V": {"on_each_member's_sign": {"agree": 2, "disagree": 1}, "on_each_pair's_order": {"agree": 3, "disagree": 0}, "mean_difference": 0.25, "mean_absolute_difference_as_percent_of_the_mean_size": 41.4, "mean_absolute_difference_in_changes_between_members_as_percent_of_their_mean_size": 25.8}, "B2GP-PLYP-D3(BJ) against ωB97M-V": {"on_each_member's_sign": {"agree": 2, "disagree": 1}, "on_each_pair's_order": {"agree": 2, "disagree": 1}, "mean_difference": 0.593, "mean_absolute_difference_as_percent_of_the_mean_size": 98.3, "mean_absolute_difference_in_changes_between_members_as_percent_of_their_mean_size": 75.8}}}]}